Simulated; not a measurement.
{"property": "capture of carriers at a defect's level", "host": "monoclinic HfO₂", "formula": "HfO2", "space_group": "P2_1/c", "defect": "Ti on a site of Hf next to Zr on a site of Hf", "symbol": "Ti_Hf–Zr_Hf", "level": "(+1/0)", "series": ["Capture at the levels of Ti_Hf–Zr_Hf in monoclinic HfO₂", "Capture at the (+1/0) level of Ti_Hf in monoclinic HfO₂, alone and with a neighbouring defect", "Capture at the (+1/0) level of Zr_Hf in monoclinic HfO₂, alone and with a neighbouring defect"], "method": "Every value is calculated by DFT, and not measured, in our plane-wave PAW DFT code. Each is under its method's name: the screened hybrid HSE06; DD-r²SCAN, which is r²SCAN with a share of 1/ε∞ = 0.22 of unscreened exact exchange; the middle-range hybrid HISS; or plain r²SCAN, whose gap is too narrow. The cell has 144 sites, on r²SCAN's lattice, with one mean-value k-point and smooth cutoffs centred on 510 eV (HSE06 and HISS) and 540 eV (DD-r²SCAN and r²SCAN). Each charge's start came from a search of many sites, shapes and spins in r²SCAN and HSE06, on an earlier build. HSE06 relaxed those starts. To find two states that a downhill path joins, one charge's structure is then given the other charge and relaxed. Each method relaxed both states at those spins, and followed each along the line through the minima, with closed shells kept unpolarised. Lower electronic states were searched for at both minima's structures, and not at the other points. The points take a looser SCF tolerance than the default, which moved a test's energy by under 0.2 meV. Where the carrier leaves its orbital on the defect, the difference of the two curves is extended as a straight line. Levels have Kumagai and Oba's correction (Phys. Rev. B 89, 195205), and count from that method's own band edges. The ions beyond the cell are added, as a second vibration that a point charge displaces, to the relaxation energies, Huang–Rhys factors, light, barriers and cross-sections. Cross-sections follow Alkauskas, Yan and Van de Walle (Phys. Rev. B 90, 075202), on each method's anharmonic curves. All take HSE06's electron–phonon coupling with the bands within 26 meV of the edge, uncorrected for the cell's charge, and a point charge's Sommerfeld factor at HSE06's harmonic mean mass. That analysis is by our own code. There is no spin–orbit coupling, dispersion term, vibrational entropy or narrowing of the gap by vibrations.", "lab_check": {"result": "This kind missed most of the marks that were set before it was compared with measurements. Only its levels passed. The figures are HSE06's, mostly for Si, Ge and GaN, and no gate oxide or silicon nitride was checked.", "levels": "Passed in HSE06 and DD-r²SCAN, and missed in the other two. 55 of 57 were found, and missed by 0.13 eV on average (10% of the gap), and by up to 0.67. DD-r²SCAN's missed by 0.13, HISS's by 0.18 and r²SCAN's by 0.28. Differences within a host missed by 0.14 eV, which is 90% of their mean size, though those over 0.2 eV had the right sign in 93% of pairs. The only three in oxides (Ga₂O₃ and ZnO) were all about 0.4 eV too shallow (34 to 71% of their depth). HSE06's gaps of GaN and AlN are 8% too narrow, and the other hybrids' 5 to 16% too wide. Oxides' gaps may be further off.", "relaxation_energies": "Missed. 20 were too large by 0.17 eV on average (53% of the measured mean), as an offset and not a factor, and the other hybrids' were larger still. In GaN about 0.07 eV of that comes from how the measured ones are defined. Changes within a host were good to 28%, and those over 0.1 eV had the right sign in 96% of pairs. Ten phonon energies were 37% too low, largely as they leave out the ions beyond the cell.", "light": "Missed. All 16 energies were too low, by 0.45 eV on average (17%; DD-r²SCAN's missed by 12% and HISS's by 11%) and by up to 1.3 in ZnO, though changes over 0.2 eV within a host all had the right sign. Ten widths in GaN were within 11% on average, but their order was unreliable.", "cross_sections": "Missed badly. 30 of 44 got a value. The 16 that release under three times their relaxation energy were off by a median factor of 10, and by up to 10⁵. The other 14 were off by a median factor of about 6,000, and by up to 10¹⁰ or more, nearly all too low, as were all 7 at attractive centres.", "barriers": "Missed. The cross-sections' own had a value for only 11, which missed by 0.02 eV on average, or as much as their size. Of the 16 classical barriers on the curves, 8 were under 0.1 eV, and the rest were 0.12 to 2.3 eV. So a high barrier or a small cross-section here doesn't show that the real capture is slow."}, "known_error": "A random sample, of 69 levels of 25 defects, was repeated in HSE06 in a cell about twice as large, at one k-point. In gaps over 2 eV the levels moved by 0.3% of the gap on average, the relaxation energies by 1.5% of their mean and the barriers by 5% of theirs. In narrower gaps those were 1.3%, 7% and 27%, the last mostly in a few cases. Cross-sections typically moved under twofold, but at worst by over 10⁵ (in Ge). By the later, fuller set of those repeats, about one in nine distances between the minima, and one in seven Huang–Rhys factors, moved by 10% or more. Searching 26 crossings in all coordinates changed their barriers by about 20% of their mean, and lowered 5 by over 0.1 eV. In a small cell, VASP's HSE06 repeated 172 sums of the two relaxation energies to 0.3% of their mean in the wider gaps, and to 0.5% in the narrower. In one more it ended in another electronic state, and was 55% higher. A barrier that rests on an extended curve is rough. Searching 61 defects again, with three times the random moves, found a lower state at 7 of their 183 stable charges (4%).", "definitions": "Q is the mass-weighted distance along the straight line from the higher charge's minimum (x = 0) to the lower's (x = 1). A charge's relaxation energy is its energy at the other's structure above its own minimum. Its phonon energy is from the cell's curvature along Q about that minimum, and its Huang–Rhys factor counts the phonons in its relaxation. A barrier on the curves is the least classical energy at which the two states meet, with the carrier at its band's edge. Tunnelling or a crossing off the line can make a real activation energy far lower, and a repulsive centre's field adds to it. Marcus's is (released − λ)²/4λ, for the mean relaxation energy λ, where the two are within twofold. A capture is inverted if it releases more than the final charge's relaxation energy. Light's energies are vertical ones, between the level and that band's edge. They're given where they lie in the gap and both charges keep the carrier on the defect, and don't show that it glows. A width is at half height, for a Gaussian. It takes one vibration along the line for all those in the cell, and so is narrower than they would give wherever soft and stiff ones both take part. A cross-section is for direct capture by many phonons alone, into one final structure, and is the coefficient over √(3kT/m), with the density-of-states mass. It leaves out capture through excited or hydrogen-like states, other vibrations, Auger capture and light, so a real one can be far larger. The carrier is taken to be in its band, though many oxides trap holes by themselves. A host's atom between the sites, with an empty site beside it, has sometimes just swung aside by about 1 Å, with its bonds whole. A small v is a vacancy.", "notes_with_values_in_HSE06_unless_they_name_another_method": ["In this host HSE06 traps a hole with no defect, about 0.11 eV from its band's edge. So a defect binds one only by as much as its level is deeper than that.", "Some of these results are doubtful; see the notes after them."], "band_gap_eV": {"HSE06": 5.72, "DD-r²SCAN": 6.58, "HISS": 6.58, "r²SCAN": 4.59}, "level_above_valence_band_eV": {"HSE06": 0.31, "DD-r²SCAN": 0.78, "HISS": 0.81}, "distance_between_the_minima_u½Å": {"HSE06": 2.63, "DD-r²SCAN": 2.75, "HISS": 2.84}, "longest_move_of_an_atom_Å": {"HSE06": 0.22, "DD-r²SCAN": 0.23, "HISS": 0.24}, "part_of_each_relaxation_energy_from_ions_beyond_the_cell_eV": 0.28, "states": [{"charge": 1, "net_spin_μB": 1, "structure_in_HSE06": "One Ti lies on a 7-fold site of Hf, with 7 O at 1.87 to 2.23 Å. One Zr lies on a 7-fold site of Hf, with 7 O at 2.03 to 2.24 Å. Those two atoms are 4.16 Å apart.", "relaxation_is_a_rough_one_from_an_extended_curve_in": "HSE06, DD-r²SCAN and HISS", "relaxation_energy_eV": {"HSE06": 1.07, "DD-r²SCAN": 1.28, "HISS": 1.41}, "phonon_energy_meV": {"HSE06": 33, "DD-r²SCAN": 34, "HISS": 36}, "Huang_Rhys_factor": {"HSE06": 27.0, "DD-r²SCAN": 33.0, "HISS": 35.0}}, {"charge": 0, "net_spin_μB": 0, "structure_in_HSE06": "One Ti lies on a 7-fold site of Hf, with 7 O at 1.86 to 2.33 Å. One Zr lies on a 7-fold site of Hf, with 7 O at 2.04 to 2.25 Å. Those two atoms are 3.85 Å apart.", "relaxation_energy_eV": {"HSE06": 1.3, "DD-r²SCAN": 1.4, "HISS": 1.5}, "phonon_energy_meV": {"HSE06": 36, "DD-r²SCAN": 36, "HISS": 37}, "Huang_Rhys_factor": {"HSE06": 31.0, "DD-r²SCAN": 34.0, "HISS": 36.0}}], "electron_capture": {"reaction": "Ti_Hf–Zr_Hf(+1) + e⁻ → Ti_Hf–Zr_Hf(0)", "centre": "attractive", "energy_released_eV": {"HSE06": 5.41, "DD-r²SCAN": 5.8, "HISS": 5.76}, "barrier_on_the_curves_eV": {"HSE06": "over 2.5", "DD-r²SCAN": "over 2.5", "HISS": "over 2.5"}, "Marcus's_barrier_eV": {"HSE06": "over 2.5", "DD-r²SCAN": "over 2.5", "HISS": "over 2.5"}, "emitted_light_eV": {"HSE06": 4.11, "DD-r²SCAN": 4.4, "HISS": 4.26}, "its_width_at_0_K_eV": {"HSE06": 0.58, "DD-r²SCAN": 0.58, "HISS": 0.6}, "doubts_on_the_cross_section": "In HSE06 the capture releases over three times its relaxation energy, where one vibration gives far too little, and other routes usually take over. An attractive centre often captures much faster through its hydrogen-like states.", "direct_multiphonon_cross_section_at_300_K_cm²": {"HSE06": "under 1e-24", "DD-r²SCAN": "under 1e-24", "HISS": "under 1e-24"}, "in_HSE06": {"coupling_eV_per_u½Å": 0.0049, "coupling_taken_at": "Ti_Hf–Zr_Hf(+1)", "Sommerfeld_factor_at_300_K": 10.0}}, "hole_capture": {"reaction": "Ti_Hf–Zr_Hf(0) + h⁺ → Ti_Hf–Zr_Hf(+1)", "centre": "neutral", "energy_released_eV": {"HSE06": 0.31, "DD-r²SCAN": 0.78, "HISS": 0.81}, "barrier_rests_on_an_extended_curve_in": "HSE06, DD-r²SCAN and HISS", "barrier_on_the_curves_eV": {"DD-r²SCAN": 0.05, "HISS": 0.07}, "Marcus's_barrier_eV": {"HSE06": 0.16, "DD-r²SCAN": 0.06, "HISS": 0.07}, "absorbed_light_that_frees_the_carrier_eV": {"HSE06": 1.61, "DD-r²SCAN": 2.18, "HISS": 2.31}, "doubts_on_the_cross_section": "A value over 1.4e-14 cm² passes what s-wave scattering allows at 300 K, so it only shows that the capture is very fast.", "direct_multiphonon_cross_section_at_300_K_cm²": {"HSE06": 4.8e-16, "DD-r²SCAN": 2e-14, "HISS": 1.1e-14}, "its_range_among_the_hybrids_in_decades": 1.6, "in_HSE06": {"coupling_eV_per_u½Å": 0.074, "coupling_taken_at": "Ti_Hf–Zr_Hf(+1)", "Sommerfeld_factor_at_300_K": 1.0, "coefficient_at_300_K_cm³_per_s": 3.2e-09, "cross_section_cm²": {"150 K": 6.5e-17, "450 K": 1.4e-15}, "its_activation_energy_near_300_K_eV": 0.07}}, "agreement_between_methods": {"the_level_lies": {"in the gap's lower half": "HSE06, DD-r²SCAN and HISS"}, "the_lower_barrier_on_the_curves_is": {"the hole's": "HSE06, DD-r²SCAN and HISS"}, "the_electron's_capture_is": {"inverted": "HSE06, DD-r²SCAN and HISS"}, "the_hole's_capture_is": {"not inverted": "HSE06, DD-r²SCAN and HISS"}, "range_of_λ_among_the_hybrids_as_percent_of_its_mean": 20}, "atoms_in_HSE06": {"orbital_that_takes_the_carrier": "By Löwdin's projections at x = 0.5 and one k-point, which can make like atoms differ, it has 56% on O4 (mostly p), 10% on O1 (mostly p) and 5% on O13 (mostly p), and 4% on the half of the atoms that is furthest from the defect.", "bonds_and_near_distances_that_change_most_Å_from_+1_to_0": ["O7–Ti1 2.119 → 2.303", "O4–Ti1 2.054 → 1.903", "O4–Zr1 2.244 → 2.096", "O2–Ti1 1.965 → 2.106", "O10–Zr1 2.138 → 2.253", "Hf1–O4 2.270 → 2.162"], "columns": "atom | place at x = 0, in Å from the defect's middle | move to x = 1, in Å | moments at x = 0 and 1, in μB | Bader charges likewise", "nearest_atoms": ["Ti1 | -1.53 1.39 0.23 | 0.20 -0.06 0.04 | -0.02 0.00 | 2.42 2.43", "Zr1 | 1.53 -1.39 -0.23 | -0.08 0.08 0.04 | 0.00 0.00 | 2.73 2.73", "O1 | -0.28 2.60 -0.43 | -0.01 0.10 -0.01 | 0.09 0.00 | -1.24 -1.28", "O2 | -2.96 2.37 1.16 | 0.03 -0.01 0.02 | 0.00 0.00 | -1.35 -1.38", "O3 | -0.25 -2.33 -0.42 | 0.00 -0.06 -0.05 | 0.04 0.00 | -1.33 -1.35", "O4 | 0.14 0.23 0.47 | 0.06 0.00 0.04 | 0.77 0.00 | -0.82 -1.28", "O5 | -2.07 -0.09 -1.11 | 0.03 -0.03 0.00 | 0.00 0.00 | -1.36 -1.38", "O6 | -0.72 1.92 2.06 | 0.02 -0.01 0.01 | 0.01 0.00 | -1.31 -1.31", "O7 | -2.56 2.34 -1.36 | 0.00 0.00 -0.04 | 0.00 0.00 | -1.37 -1.38", "O8 | 2.15 -2.81 1.22 | -0.02 0.02 0.00 | 0.00 0.00 | -1.40 -1.40", "O9 | 0.74 -0.64 -2.06 | -0.01 -0.01 -0.02 | 0.02 0.00 | -1.34 -1.35", "O10 | 2.56 -2.86 -1.39 | 0.00 0.00 0.00 | 0.00 0.00 | -1.40 -1.41", "O11 | 3.06 -0.20 -1.18 | -0.02 0.01 0.01 | 0.00 0.00 | -1.40 -1.40", "O12 | 2.50 -0.27 1.42 | 0.06 0.01 0.02 | 0.00 0.00 | -1.41 -1.41", "Hf1 | 1.02 0.90 2.46 | -0.01 -0.05 -0.04 | 0.00 0.00 | 2.77 2.77", "O13 | -0.12 -0.65 3.08 | -0.01 0.00 0.06 | 0.04 0.00 | -1.35 -1.36"]}, "curves_in_HSE06": {"columns": "x | Q in u½Å | the cell's energy in eV above its own minimum, of Ti_Hf–Zr_Hf(+1) | of Ti_Hf–Zr_Hf(0). Brackets mark a point that the curve leaves out, as one charge's electrons are changing their state there or before it, and a dash one that wasn't obtained.", "points": ["-1.59 | -4.18 | 2.611 | 6.618", "-1.19 | -3.11 | 1.409 | 4.709", "-0.79 | -2.08 | 0.611 | 3.182", "-0.41 | -1.08 | 0.160 | 1.994", "0.00 | 0.00 | 0.000 | 1.016", "0.25 | 0.66 | 0.053 | 0.578", "0.50 | 1.31 | 0.194 | 0.260", "0.75 | 1.97 | (0.343) | 0.066", "1.00 | 2.63 | (0.345) | 0.000", "1.36 | 3.58 | (0.476) | 0.148", "1.73 | 4.54 | (0.914) | 0.613", "2.09 | 5.48 | (1.687) | 1.416", "2.45 | 6.44 | (2.860) | 2.620"]}, "host_crystal": {"primitive_cell_Å": ["5.1136 0.0000 -0.0068", "0.0000 5.1816 0.0000", "-0.8647 0.0000 5.2237"], "supercell_matrix": [[-1, 2, -1], [1, 2, 1], [2, -1, -1]], "nearest_image_Å": 12.4, "means_over_directions_in_r²SCAN": {"optical_permittivity": 4.55, "static_permittivity": 17.6, "mean_longitudinal_optical_phonon_meV": 83}, "masses_of_one_band_and_valley_in_HSE06": {"electron": {"density_of_states": 1.6, "harmonic_mean": 1.3}, "hole": {"density_of_states": 3.1, "harmonic_mean": 2.7}}}, "notes_on_the_results": {"notes_with_values_in_HSE06_unless_they_name_another_method": ["In DD-r²SCAN the curves leave out one or more points at or between the minima, from where the energy or slope breaks from their trend, so barriers beyond that are less sure.", "In r²SCAN a carrier spread over the cell on relaxing, so there are no values.", "With no defect, this host traps two holes in HSE06 as an O–O bond, and this level is little deeper than that, if at all. "]}, "run_times": ["HSE06 relaxation and search for lower electronic states in our DFT code, 3 runs (144 atoms): 31 to 44 s each on one H100.", "HSE06 in our DFT code: both charges' relaxations, the points of both curves, and the searches for lower electronic states (144 atoms): 380 s on one H100.", "HSE06 relaxation of the perfect supercell, and band edges in the primitive cell, in our DFT code (144 atoms): 19 s on one H200.", "HSE06 electron–phonon couplings with the band edges in our DFT code (144 atoms): 128 s on one H100.", "DD-r²SCAN in our DFT code: both charges' relaxations, the points of both curves, and the searches for lower electronic states (144 atoms): 356 s on one H100.", "DD-r²SCAN relaxation of the perfect supercell, and band edges in the primitive cell, in our DFT code (144 atoms): 17 s on one H200.", "HISS in our DFT code: both charges' relaxations, the points of both curves, and the searches for lower electronic states (144 atoms): 339 s on one H100.", "HISS relaxation of the perfect supercell, and band edges in the primitive cell, in our DFT code (144 atoms): 49 s on one H200.", "r²SCAN in our DFT code: both charges' relaxations, the points of both curves, and the searches for lower electronic states (144 atoms): 1,241 s on 32 vCPUs (AMD EPYC 9755).", "r²SCAN relaxation of the perfect supercell, and band edges in the primitive cell, in our DFT code (144 atoms): 20 s on 32 vCPUs (AMD EPYC)."]}